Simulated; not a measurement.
{"formula": "FeCo2Sn3", "space_group": "Pmma", "property": "phonon spectrum", "method": {"name": "harmonic phonons by finite displacements in r²SCAN", "program": "Our DFT code for the forces and phonopy 4.13 for the interpolation, with our own scripts for the force constants and sums", "known_error": "In our tests of r²SCAN, 11 of 136 crystals with a measured structure had an imaginary mode, and in 7 crystals whose lowest mode was at 20i to 73i cm⁻¹, VASP's lay within 9 cm⁻¹ of it."}, "notes": ["The force constants are from frozen waves at 8 distinct wavevectors, on a superlattice that is at least 8 Å across. One 10.5 Å across wasn't run, since it might have passed our limits on one calculation's memory, time or number of runs.", "The electrons are smeared by 0.15 eV, which weakens any anomaly that comes from the Fermi surface.", "The zone's boundary is listed only where a wave doubles the cell.", "The k-points can move a metal's low modes far: in our tests a denser mesh raised one by half in one metal, and made a large imaginary one real in another.", "A negative frequency is an imaginary one.", "Wavevectors q are in the reciprocal axes of the conventional cell.", "The values leave out spin–orbit coupling.", "The remaining notes are on the crystal's structure and ground state.", "r²SCAN puts the magnetic metals Cr, Fe and Co too low in energy beside many of their compounds, so one that has been made can seem unstable, most of all where that element is among its competing phases. r²SCAN puts grey tin, the reference for Sn, about 0.1 eV per atom too far below white tin, the metal (against the real difference in Mehl et al., arXiv:2010.07168). So a metal's formation energy can be about 0.1 eV too high for each Sn atom, as our fit to measured intermetallics also finds, with a wide scatter. That changes its energy above the hull only where elemental Sn is a competing phase.", "r²SCAN can give a metal moments that are too large, or that the real one lacks, and can choose the wrong order."], "caution": "Some of these results are doubtful; see the notes after them.", "values": {"has_imaginary_modes": true, "most_imaginary_frequency_cm-1": -81, "most_imaginary_at": "q = (1/3, 0, 0)", "highest_frequency_cm-1": 272, "optical_frequencies_at_gamma_cm-1": [46, 68, 81, 92, 94, 96, 98, 107, 109, 125, 135, 151, 152, 153, 158, 158, 161, 164, 167, 176, 180, 186, 191, 198, 209, 216, 222, 222, 229, 244, 247, 253, 272], "frequencies_at_zone_boundary_cm-1": {"q = (1/2, 0, 0)": [24, 24, 77, 77, 88, 88, 93, 93, 98, 98, 106, 106, 117, 117, 133, 133, 152, 152, 159, 159, 165, 165, 170, 170, 203, 203, 206, 206, 211, 211, 219, 219, 235, 235, 255, 255], "q = (0, 0, 1/2)": [33, 35, 42, 42, 76, 79, 83, 92, 93, 102, 109, 112, 113, 124, 140, 151, 152, 152, 153, 161, 167, 178, 180, 183, 184, 193, 198, 215, 216, 225, 227, 228, 236, 244, 253, 272], "q = (1/2, 0, 1/2)": [55, 55, 82, 82, 83, 83, 97, 97, 98, 98, 105, 105, 126, 126, 135, 135, 152, 152, 158, 158, 165, 165, 166, 166, 201, 201, 204, 204, 206, 206, 228, 228, 235, 235, 255, 255], "q = (0, 1/2, 0)": [67, 69, 71, 80, 85, 86, 92, 93, 94, 102, 124, 128, 129, 133, 135, 141, 143, 149, 150, 159, 166, 177, 178, 189, 192, 194, 197, 198, 212, 213, 239, 241, 242, 257, 266, 268], "q = (0, 1/2, 1/2)": [70, 71, 79, 82, 87, 90, 94, 100, 100, 103, 119, 125, 127, 132, 132, 136, 142, 143, 148, 151, 175, 176, 177, 192, 192, 196, 199, 206, 215, 215, 236, 238, 241, 261, 264, 266], "q = (1/2, 1/2, 1/2)": [71, 71, 82, 82, 85, 85, 103, 103, 112, 112, 120, 120, 128, 128, 131, 131, 132, 132, 150, 150, 158, 158, 184, 184, 198, 198, 199, 199, 222, 222, 229, 229, 248, 248, 252, 252], "q = (1/2, 1/2, 0)": [71, 71, 72, 72, 80, 80, 101, 101, 110, 110, 113, 113, 123, 123, 127, 127, 134, 134, 150, 150, 165, 165, 183, 183, 198, 198, 208, 208, 216, 216, 227, 227, 247, 247, 252, 252]}, "dispersion_cm-1": {"(ζ, 0, 0)": {"ζ = 0": [0, 0, 0, 46, 68, 81, 92, 95, 96, 98, 107, 109, 125, 135, 151, 152, 153, 158, 158, 161, 164, 167, 176, 180, 186, 191, 198, 209, 216, 222, 222, 229, 244, 247, 253, 272], "ζ = 1/4*": [11, 42, 47, 73, 78, 82, 85, 94, 98, 102, 102, 110, 116, 126, 129, 146, 153, 160, 161, 163, 164, 170, 171, 182, 193, 196, 199, 202, 210, 217, 220, 235, 239, 242, 245, 267], "ζ = 3/8*": [-7, 42, 61, 83, 88, 89, 91, 93, 94, 101, 101, 108, 119, 122, 122, 140, 146, 158, 160, 163, 165, 166, 168, 180, 195, 202, 203, 204, 211, 214, 216, 232, 233, 240, 247, 262], "ζ = 1/2": [24, 24, 77, 77, 88, 88, 93, 93, 98, 98, 106, 106, 117, 117, 133, 133, 152, 152, 159, 159, 165, 165, 170, 170, 203, 203, 206, 206, 211, 211, 219, 219, 235, 235, 255, 255]}, "(0, ζ, 0)": {"ζ = 0": [0, 0, 0, 46, 68, 81, 92, 95, 96, 98, 107, 109, 125, 135, 151, 152, 153, 158, 158, 161, 164, 167, 176, 180, 186, 191, 198, 209, 216, 222, 222, 229, 244, 247, 253, 272], "ζ = 1/4*": [45, 47, 65, 72, 73, 88, 91, 93, 93, 106, 109, 124, 126, 138, 140, 143, 146, 150, 152, 155, 171, 179, 179, 179, 184, 194, 195, 198, 213, 214, 240, 242, 249, 253, 259, 259], "ζ = 1/2": [67, 69, 71, 80, 85, 86, 92, 93, 94, 102, 124, 128, 129, 133, 135, 141, 143, 149, 150, 159, 166, 177, 178, 189, 192, 194, 197, 198, 212, 213, 239, 241, 242, 257, 266, 268]}, "(0, 0, ζ)": {"ζ = 0": [0, 0, 0, 46, 68, 81, 92, 95, 96, 98, 107, 109, 125, 135, 151, 152, 153, 158, 158, 161, 164, 167, 176, 180, 186, 191, 198, 209, 216, 222, 222, 229, 244, 247, 253, 272], "ζ = 1/4*": [19, 22, 42, 43, 59, 86, 86, 95, 97, 100, 103, 110, 124, 133, 143, 145, 153, 153, 158, 162, 167, 173, 177, 180, 184, 198, 203, 204, 216, 223, 225, 228, 243, 244, 253, 272], "ζ = 1/2": [33, 35, 42, 42, 76, 79, 83, 92, 93, 102, 109, 112, 113, 124, 140, 151, 152, 152, 153, 161, 167, 178, 180, 183, 184, 193, 198, 215, 216, 225, 227, 228, 236, 244, 253, 272]}}, "density_of_states": {"bin_width_cm-1": 20, "percent_of_modes": [0, 1, 3, 8, 11, 10, 12, 10, 9, 10, 9, 7, 8, 2], "percent_imaginary": "<0.1"}, "mean_frequency_cm-1": null, "zero_point_energy_meV_per_atom": null, "vibrational_entropy_J_per_K_mol_atoms": null, "isochoric_heat_capacity_J_per_K_mol_atoms": null}, "structure": {"cell": {"a": 5.205, "b": 4.373, "c": 9.236}, "sites": [["Fe", "2a", 0, 0, 0], ["Co", "2c", 0, 0, 0.5], ["Co", "2e", 0.25, 0, 0.2432], ["Sn", "2e", 0.25, 0, 0.7427], ["Sn", "2f", 0.25, 0.5, 0.0876], ["Sn", "2f", 0.25, 0.5, 0.4153]], "relaxed_in": "r²SCAN", "starting_structure": "a calculated one, made by putting other elements into a structure from the Materials Project or the Crystallography Open Database and relaxing it with the learned potential PET-OMat"}, "ground_state": {"method": "r²SCAN", "program": "our DFT code", "energy_above_hull_meV_per_atom": 141, "magnetic_order": "antiferromagnetic"}, "notes_on_the_results": {"notes": ["The k-mesh stands for a supercell 47 Å across, and not the 48 or more that we aim at in a metal, to keep within our limits on one calculation's memory and time. The softest waves were calculated again with more k-points. One more wave was calculated, where the interpolation was imaginary.", "There are imaginary modes at 1 of the 9 wavevectors that were calculated. The lowest calculated mode is 81i cm⁻¹ at q = (1/3, 0, 0). It has 48% of its kinetic energy on Co, 32% on Sn and 20% on Fe. Co moves furthest. So in r²SCAN the crystal would distort at 0 K, but that functional can invent such a mode in a magnetic metal. In our test it gave a stable ferromagnet (hcp Co) a mode of about 250i cm⁻¹ in two codes, where PBEsol has a real one at 266 cm⁻¹.", "The sums over the modes don't count as values, since they need every mode to be real. With every imaginary mode taken as a real one of the same size, the sums over the zone give a mean frequency of 154 cm⁻¹, a zero-point energy of 28.6 meV per atom, and at 298 K an entropy of 35.3 and a heat capacity of 23.7 J/(K·mol of atoms).", "The forces are those of its calculated antiferromagnetic order at 0 K.", "The dispersion's lines are in the reciprocal axes of the conventional cell, and run from Γ up to the wave that doubles the primitive cell. A point with * is interpolated, which is least sure for the lowest branches, and can make a real mode imaginary. On a superlattice under 10 Å across, a low mode with * can be off by half or more, as one was in our test of HfVGe. Here the interpolation may well make the lowest modes too soft.", "The remaining notes are on the crystal's structure and ground state.", "Another structure of this formula, one from OQMD in space group Cmmm, lies 9 meV per atom below the crystal."]}, "run_times": {"this_property": ["Our DFT code, r²SCAN single point, 61 runs (spin-polarised): from 38 s (24 atoms, 216 k-points) to 9.5 min (48 atoms, 96 k-points) on 16 vCPUs, summing to 4.3 h.", "Our DFT code, r²SCAN single point, 18 runs (spin-polarised): from 4.2 min to 7.4 min (both of those: 72 atoms, 72 k-points) on 32 vCPUs, summing to 1.7 h.", "phonopy, phonon spectrum and thermal properties from given force constants (12 atoms): 2 s on 4 vCPUs (Intel Xeon).", "phonopy, phonon density of states from given force constants (12 atoms): 1 s on 4 vCPUs (Intel Xeon).", "phonopy, phonon dispersion from given force constants (12 atoms): 1 s on 4 vCPUs (Intel Xeon).", "Together these used 124 vCPU-hours."]}}